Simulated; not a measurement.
{"formula": "Sr3AlP3", "space_group": "Cmce", "property": "point defect", "of": {"defect": "La on Sr's site", "site": ["Sr", "16g", 0.1772, 0.1848, 0.8684]}, "method": {"name": "r²SCAN+rVV10 supercell at one k-point, searched from several starting structures in PBEsol, corrected for its size, and set against HSE06's band edges", "program": "VASP 6.6.1, with our DFT code for the band edges and the permittivity, and pydefect 0.10.1 for the correction"}, "notes": ["Charges from +1 to −3 were calculated, in a supercell of 56 atoms whose images lie 9.9 Å apart. There, at one mean-value k-point, away from Γ, VASP relaxed 19 defect structures with PBEsol, and then, with r²SCAN+rVV10, the best at each charge that the defect held. A relaxation stops, often at its first step in the second functional, once it is predicted to gain under 4 meV more in the first or 8 meV in the second, and that gain is counted. One that runs out of steps may have up to 50 meV left. The size correction (after Kumagai and Oba) uses a static permittivity of 14.5 to 16.3 by axis. Of two sites it is on the one that is lowest at a charge of +1, by 0.04 eV in PBEsol. Its other charges were started only there, and on another site its levels may differ.", "Where La has a partly filled d or f shell, its levels are less sure, since r²SCAN misplaces such a shell.", "Only the nearest neighbours are listed, so longer bonds may be left out.", "The remaining notes are on the crystal's structure and ground state.", "The gap in r²SCAN+rVV10 is typically 20 to 30% too narrow, by our tests."], "caution": "Some of these results are doubtful; see the notes after them.", "values": {"host_band_gap_eV": 1.79, "stable_charges": [1, 0], "transition_levels": [{"charges": "+1/0", "above_valence_band_eV": null, "below_conduction_band_eV": null}], "formation_energy_with_fermi_level_at_valence_band_top_eV": {"+1": -0.81, "0": null, "-1": 3.0}, "formation_energy_with_fermi_level_in_mid_gap_eV": 0.08, "growth_for_these_energies": {"favours_the_defect": "most", "chemical_potentials_from_elements_at_0_K_eV": {"La": -1.79, "Sr": -1.08}, "in_equilibrium_with": ["solid Sr₃Al₂P₄ from the Materials Project", "solid SrAl₄ from the Materials Project", "solid LaP from the Materials Project"]}, "unpaired_electrons": {"+1": 0, "0": 1}}, "structure": {"cell": {"a": 18.642, "b": 6.435, "c": 12.372}, "sites": [["Sr", "8f", 0, 0.1688, 0.1529], ["Sr", "16g", 0.1772, 0.1848, 0.8684], ["Al", "8d", 0.4159, 0, 0], ["P", "8f", 0, 0.2075, 0.4003], ["P", "16g", 0.1576, 0.2004, 0.6189]], "relaxed_in": "r²SCAN+rVV10", "starting_structure": "a calculated one from the Alexandria database"}, "ground_state": {"method": "r²SCAN+rVV10", "program": "our DFT code", "energy_above_hull_meV_per_atom": 0, "magnetic_order": "none"}, "notes_on_the_results": {"notes": ["Aligned by the mean electrostatic potential, HSE06's valence-band top lies 0.29 eV below r²SCAN+rVV10's, and its conduction-band bottom 0.12 eV above r²SCAN+rVV10's, whose gap is 1.39 eV with the supercell's settings. Unless it is said below, a deep level stays put while those edges move, so its depth changes by that edge's shift.", "It isn't known whether the defect can turn negative.", "At a charge of +1, it has 6 P at 2.98 to 3.42 Å and 1 Al at 3.13 Å, where Sr had 6 P at 3.09 to 3.40 Å and 1 Al at 3.13 Å. At a charge of 0, with one unpaired electron and 45% of the atoms' spin on one La, it has 6 P at 3.04 to 3.39 Å and 1 Al at 3.09 Å, where Sr had 6 P at 3.09 to 3.40 Å and 1 Al at 3.13 Å.", "At a charge of 0 the electron settles on La, whose empty 4f levels r²SCAN puts too low, so that charge's energy and levels aren't settled.", "These numbers aren't settled, and are only for information. With the Fermi level at the valence-band top, the formation energy came out at 0.90 eV at a charge of 0. Counted from the valence-band top, the runs put the level (+1/0) at 1.71 eV.", "With the Fermi level at the valence-band top, the formation energy is 5.50 eV at a charge of −2 and 8.10 eV at −3. By these runs those charges are never stable, and in a larger cell the defect may not keep them.", "With the Fermi level less than 0.81 eV above the valence-band top its energy is below zero, so it would form until it had pushed the Fermi level back.", "The remaining notes are on the crystal's structure and ground state.", "Learned potentials relaxed some other structures of this formula and put them higher, and DFT didn't calculate them, so one may still be lower."], "on_the_method": {"known_error": "Twenty donors' levels were 0.15 eV from measured ones on average, but the seven deeper than 0.1 eV were 0.4 off and the worst 1.4; formation energies were 0.5 eV off for Schottky and Frenkel pairs, nearly all in halides, and a like calculation of neutral oxygen vacancies was 0.8 eV off."}}, "run_times": {"this_property": ["Our DFT code, r²SCAN single point (28 atoms, 12 k-points): 15 s on 4 vCPUs (AMD EPYC).", "Our DFT code, r²SCAN single point (28 atoms, 48 k-points): 19 s on 16 vCPUs (AMD EPYC).", "Our DFT code, r²SCAN single point with band energies (28 atoms, 12 k-points, bands at 31 k-points): 17 s on 16 vCPUs (AMD EPYC).", "Our DFT code, r²SCAN single point with band energies (28 atoms, 12 k-points, bands at 4 k-points): 19 s on 4 vCPUs (AMD EPYC).", "Our DFT code, HSE06 single point (28 atoms, 12 k-points): 90 s on 32 vCPUs (AMD EPYC).", "Our DFT code, r²SCAN single point with band energies (28 atoms, 45 k-points, bands at 4 k-points): 10 s on 16 vCPUs (AMD EPYC).", "Our DFT code, r²SCAN DFPT Γ-point phonons, permittivity and Born charges with their ground state (28 atoms, 45 k-points, further k-points of its own for the field's response): 3.6 min on 16 vCPUs (AMD EPYC).", "pydefect, finite-size charge corrections, 23 runs: 2 to 4 s each on 4 vCPUs, summing to 66 s.", "Its runs, timed or not, include those on the perfect crystal, and any on an element, but not those behind its hull of competing phases."]}}